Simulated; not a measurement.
{"formula": "Ru2AuAl3", "space_group": "Cmmm", "property": "Mössbauer parameters", "of": {"nucleus": "99Ru"}, "method": {"name": "r²SCAN", "program": "dft", "known_error": "In our tests its isomer shifts missed 11 measured ones by 0.06 mm/s on average, of a range of 1.9."}, "notes": ["The parameters are for atoms at rest. Velocities are for the γ ray of 89.4 keV. The coupling is eQVzz, for the excited level's tabulated quadrupole moment Q of +231 mb (Stone, IAEA, INDC(NDS)-0833, 2021).", "The isomer shift is against Ru metal, from the density at the nucleus by a straight line that is fitted to the measured shifts of 11 sites. Four of those are complex ions, which we calculated in salts of our own choice. We haven't compared this nucleus's calculated couplings with measured ones.", "Spin–orbit coupling is left out, which can move the gradients at and beside Au. In our tests it moved some heavy elements' by next to nothing, and Bi's in Bi₂Se₃ by over half."], "caution": "The crystal's structure or ground state is in some doubt; see the notes after the results.", "values": {"sites": {"Ru": {"isomer_shift_mm_per_s": -0.53, "quadrupole_coupling_mm_per_s": 0.04, "Vzz_1e21_V_per_m2": 0.51, "asymmetry": 0.56, "Vzz_axis": "along b"}}}, "structure": {"cell": {"a": 4.208, "b": 12.739, "c": 3.108}, "sites": [["Ru", "4i", 0, 0.3397, 0], ["Au", "2a", 0, 0, 0], ["Al", "2c", 0.5, 0, 0.5], ["Al", "4j", 0, 0.179, 0.5]], "relaxed_in": "r²SCAN", "starting_structure": "a guess, made by putting other elements into another crystal's structure, and relaxing or resizing it with learned potentials"}, "ground_state": {"method": "r²SCAN", "program": "dft", "energy_above_hull_meV_per_atom": 0, "magnetic_order": "none"}, "notes_on_the_results": {"notes": ["By Löwdin's projections, Ru's d orbitals hold 7.70 electrons, and dxy + dx²−y² − (dxz + dyz)/2 − dz² is −0.03, with z along the axis of Vzz. These counts move charge from anions to cations, so they compare only between sites with like neighbours, and to about 0.03 electron. A positive imbalance makes Vzz more positive, but uneven p orbitals, which aren't counted, often outweigh it.", "The remaining notes are on the crystal's structure and ground state.", "Learned potentials relaxed some other structures of this formula and put them higher, and DFT didn't calculate them, so one may still be lower."]}, "run_times": {"this_property": ["r²SCAN single point with electric field gradients (6 atoms, 4,800 k-points): 14 s on 16 vCPUs (AMD EPYC).", "r²SCAN single point with electric field gradients (6 atoms, 2,100 k-points): 25 s on 4 vCPUs (AMD EPYC).", "r²SCAN single point (6 atoms, 1,080 k-points): 20 s on 4 vCPUs (AMD EPYC).", "Together these used 6.7 vCPU-minutes."]}}